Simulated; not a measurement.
{"formula": "FrNiP3O9", "space_group": "R32", "property": "magnetic ground state among collinear orders", "method": {"name": "r²SCAN+U (U = 2.4 eV on Ni)", "program": "dft", "known_error": "On oxides and halides with a U in our tests, it told rightly whether a magnet has a net moment or is an antiferromagnet in 158 of 184, missed measured ordered moments by 0.3 μB on average, and gave an order to 10 of 11 that really have none."}, "notes": ["The moments are spins alone, and a site's is that within a sphere whose radius is about 0.4 of its atom's shortest bond.", "The values with spin–orbit coupling rest on a further run, with no atom moved and the spins started along c. All the others leave it out.", "Nearly all the compounds of Fr from which the hull is built are copies of like elements' compounds, so a missing competing phase is likelier than usual.", "In our tests on oxides of divalent Mn or Ni, the gap in r²SCAN with a U was mostly too narrow, by up to 1.8 eV."], "caution": "Some of these results are doubtful; see the notes after them.", "values": {"magnetic_order": "antiferromagnetic", "kind_of_order_is_decided_in_this_method": true, "net_moment_μB_per_formula_unit": 0.0, "site_moments_μB": {"Ni": [1.76, -1.76]}, "with_spin_orbit": {"sizes_of_spin_moments_μB": {"Ni": 1.75}}, "without_it_on_the_same_k_points": {"sizes_of_spin_moments_μB": {"Ni": 1.76}}, "list_of_orders": [{"order": "the ground state's order (spins opposed in all of the Ni–Ni pairs at 6.44 Å)", "energy_meV_per_magnetic_atom": -1.0}, {"order": "spins opposed in 2/3 of the Ni–Ni pairs at 6.44 Å", "energy_meV_per_magnetic_atom": -0.8}, {"order": "spins opposed in 1/3 of the Ni–Ni pairs at 6.44 Å", "energy_meV_per_magnetic_atom": -0.4}, {"order": "parallel spins", "energy_meV_per_magnetic_atom": 0}]}, "structure": {"cell": {"a": 10.28, "c": 7.486}, "sites": [["Fr", "3a", 0, 0, 0], ["Ni", "3b", 0, 0, 0.5], ["P", "9d", 0.5741, 0, 0], ["O", "9e", 0.6524, 0, 0.5], ["O", "18f", 0.0939, 0.9039, 0.344]], "relaxed_in": "r²SCAN+U (U = 2.4 eV on Ni)", "starting_structure": "a guess, made by putting other elements into another crystal's structure, with its cell estimated from like compounds, by learned potentials and a fit to DFT's volumes"}, "ground_state": {"method": "r²SCAN+U", "program": "dft", "energy_above_hull_meV_per_atom": 0}, "notes_on_the_results": {"notes": ["By their coarse meshes of k-points, the list's energies can be several meV off.", "The crystal's relaxation began in space group R3 with 14 atoms in the primitive cell, and ended within 0.03 Å of the higher symmetry of space group R32.", "Spins are opposed in all of the Ni–Ni pairs at 6.44 Å and in all at 7.49 Å. The spins form alternating (001) layers, 2.5 Å apart. With its spins parallel, the net moment is 2.00 μB per formula unit, which counts the spin outside the spheres too.", "This is the lowest state found from five collinear starts. The list's distances and energies, per Ni, are from rougher runs with fewer k-points, on the structure relaxed from parallel spins. With the two compared states relaxed and with the full k-points, this state lies 1.1 meV per Ni below parallel spins. The list leaves out the state without moments, which lies at +2935."]}}